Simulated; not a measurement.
{"formula": "BaAs3", "space_group": "P2_1/c", "property": "Bader charges", "method": {"name": "r²SCAN+rVV10, with Bader's analysis of the density", "program": "our DFT code", "known_error": "In our tests on over 100 crystals, our DFT code's and VASP's mean charges of an element differed by 0.01 e in the median, and by about 0.3 e at most, in perchlorates, where our DFT code's match a calculation with all the electrons."}, "notes": ["Sites are numbered by element in the order of the structure's list, and are given only where an element's atoms differ by 0.05 e or more.", "A Bader charge is not an oxidation state: in a salt it's usually smaller, and in an alloy it also counts how the atoms share the space.", "Our own script averages the atoms' charges, and gives any maximum of the density on a bond between two like atoms of a non-metal or metalloid to those atoms.", "The remaining notes are on the crystal's structure and ground state.", "The gap in r²SCAN+rVV10 is typically 20 to 30% too narrow, by our tests."], "values": {"mean_charges_e": {"Ba": 1.4, "As": -0.47}, "charges_of_unlike_sites_e": {"As1": -0.63, "As2": -0.58, "As3": -0.19}, "mean_basin_volumes_Å3": {"Ba": 28.0, "As": 28.7}}, "structure": {"cell": {"a": 6.703, "b": 7.969, "c": 8.816, "beta": 104.5}, "sites": [["Ba", "4e", 0.1898, 0.0979, 0.3006], ["As", "4e", 0.1668, 0.7302, 0.5351], ["As", "4e", 0.3059, 0.5244, 0.1872], ["As", "4e", 0.465, 0.6418, 0.4449]], "relaxed_in": "r²SCAN+rVV10", "starting_structure": "a guess, made by putting other elements into another crystal's structure, and relaxing or resizing it with learned potentials"}, "ground_state": {"method": "r²SCAN+rVV10", "program": "our DFT code", "energy_above_hull_meV_per_atom": 27, "magnetic_order": "none"}, "notes_on_the_results": {"notes": ["The remaining notes are on the crystal's structure and ground state.", "The crystal lies 27 meV per atom above another structure of this formula, one from the Materials Project in space group C2/m."]}, "run_times": {"this_property": ["Our DFT code, r²SCAN+rVV10 single point with Bader charges (16 atoms, 90 k-points): 18 s on 16 vCPUs (AMD EPYC)."]}}